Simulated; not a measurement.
{"formula": "AgAuO2", "space_group": "P2_1/c", "property": "point defect", "of": {"defect": "C on O's site"}, "method": {"name": "r²SCAN supercell at one k-point, searched from several starting structures in PBEsol, corrected for its size, and set against HSE06's band edges", "program": "VASP 6.6.1, with our DFT code for the band edges and the permittivity, and pydefect 0.10.1 for the correction", "known_error": "Twenty-four acceptors' levels were 0.26 eV from measured ones on average, and mostly too deep; formation energies were 0.5 eV off for Schottky and Frenkel pairs, nearly all in halides, and a like calculation of neutral oxygen vacancies was 0.8 eV off."}, "notes": ["Charges from 0 to −2 were calculated, in a supercell of 64 atoms whose images lie 10.3 Å apart. There, at one mean-value k-point, away from Γ, VASP relaxed eight defect structures with PBEsol, and then, with r²SCAN, the best at each charge that the defect held. A relaxation stops, often at its first step in the second functional, once it is predicted to gain under 4 meV more in the first or 8 meV in the second, and that gain is counted. One that runs out of steps may have up to 50 meV left. The size correction (after Kumagai and Oba) uses a static permittivity of 8.6 to 17.8 by axis.", "Only the nearest neighbours are listed, so longer bonds may be left out.", "The remaining notes are on the crystal's structure and ground state.", "r²SCAN puts Cu's and Ag's filled d levels too high, so such a compound's gap is typically 0.8 to 1.5 eV too narrow, and can close."], "caution": "Some of these results are doubtful; see the notes after them.", "values": {"host_band_gap_eV": 1.81, "stable_charges": [0, -1], "further_charges_may_be_stable": true, "transition_levels": [{"charges": "0/-1", "above_valence_band_eV": 1.4, "below_conduction_band_eV": 0.41}], "formation_energy_with_fermi_level_at_valence_band_top_eV": {"0": 7.32, "-1": 8.72}, "formation_energy_with_fermi_level_in_mid_gap_eV": 7.32, "growth_for_these_energies": {"chemical_potentials_from_elements_at_0_K_eV": {"C": -3.75, "O": -0.37}, "in_equilibrium_with": ["solid AgAu (structure by analogy)", "solid Ag₂Au₃ from OQMD", "solid Ag₂CO₃ from the Materials Project"]}, "unpaired_electrons": {"0": 0, "-1": 1}, "capture_of_a_carrier": {"charge_before": -1, "captures": "hole", "zero_phonon_line_eV": 1.4, "relaxation_energy_eV": 0.09, "mean_phonon_energy_meV": null, "huang_rhys_factor": null, "classical_barrier_to_nonradiative_capture_eV": null, "emission_peak_if_radiative_eV": 1.31, "emission_width_at_300_K_eV": 0.16}}, "structure": {"cell": {"a": 5.663, "b": 3.852, "c": 5.478, "beta": 104.6}, "sites": [["Ag", "2a", 0, 0, 0], ["Au", "2d", 0.5, 0, 0.5], ["O", "4e", 0.3021, 0.2062, 0.7202]], "relaxed_in": "r²SCAN", "starting_structure": "a calculated one from the Materials Project"}, "ground_state": {"method": "r²SCAN", "program": "our DFT code", "energy_above_hull_meV_per_atom": 0, "magnetic_order": "none"}, "notes_on_the_results": {"notes": ["Aligned by the mean electrostatic potential, HSE06's valence-band top lies 0.76 eV below r²SCAN's, and its conduction-band bottom 0.30 eV above r²SCAN's, whose gap is 0.76 eV with the supercell's settings. These values leave out spin–orbit coupling, which widens the ground state's gap by 0.03 eV. Unless it is said below, a deep level stays put while those edges move, so its depth changes by that edge's shift.", "At a charge of −1, with one unpaired electron and 39% of the atoms' spin on one C, it has 2 Au at 1.99 Å and 2 Ag at 2.11 Å, where O had 2 Au at 2.01 Å and 1 Ag at 2.15 Å, and one Ag atom has moved 0.8 Å towards the defect's site. At a charge of 0, it has 2 Au at 1.96 Å and 2 Ag at 2.04 to 2.42 Å, where O had 2 Au at 2.01 Å and 1 Ag at 2.15 Å.", "By these energies the crystal can't form from O₂ at 1000 K and 1 bar (−1.10 eV for O), so the growth that needs the least of that gas is taken, whether or not it is the best.", "At a charge of −1 the defect can capture a hole from the valence-band top, which frees 1.40 eV. The atoms then move, by 6.0 amu^½ Å in mass-weighted distance, and give 0.09 eV to phonons, so the emission peaks at 1.31 eV. Of that relaxation, 0.06 eV is the correction for the cell's size, mostly for the ions' polarisation beyond it. The motion and its forces are only those within the cell. They relax too little within the cell for the phonons' energy to be told from noise, but by a classical estimate the band is 0.16 eV wide at half its height at 300 K. As it came, that energy is 58 meV, for a Huang–Rhys factor of 1.6, which is only for information. The two states' parabolas cross 4.7 eV up, which is the classical barrier to capture without light. Any error in HSE06's gap passes into these energies. With so little relaxation the barrier can't be told from noise either. In our tests in GaN, this method's emission peaks were 0.15 to 0.9 eV too low.", "No run was made at a positive charge, since the search stops where PBEsol shows no level of the defect's own for more holes, so such a state isn't ruled out.", "The remaining notes are on the crystal's structure and ground state.", "Only estimates put some other structures of this formula higher, so one may still be lower. They rest partly on a stored DFT result in VASP's r²SCAN, shifted by a fit to the scale of our DFT code's r²SCAN, and partly on a structure that a learned potential relaxed, and DFT didn't."]}, "run_times": {"this_property": ["Our DFT code, r²SCAN single point (8 atoms, 90 k-points): 6 s on 4 vCPUs (AMD EPYC).", "Our DFT code, HSE06 single point with band energies (8 atoms, 147 k-points, bands at 3 k-points): 68 s on 16 vCPUs (AMD EPYC).", "Our DFT code, r²SCAN single point with band energies (8 atoms, 160 k-points, bands at 4 k-points): 8 s on 4 vCPUs (AMD EPYC).", "Our DFT code, r²SCAN DFPT Γ-point phonons, permittivity and Born charges with their ground state (8 atoms, 210 k-points, further k-points of its own for the field's response): 49 s on 16 vCPUs (AMD EPYC).", "pydefect, finite-size charge corrections, 7 runs: 2 to 3 s each on 4 vCPUs (AMD EPYC), summing to 18 s.", "Its runs, timed or not, include those on the perfect crystal, and any on an element, but not those behind its hull of competing phases."]}}